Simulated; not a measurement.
{"property": "hyperfine couplings of a paramagnetic defect, as ESR and ENDOR would see them", "host": "orthorhombic Si₂N₂O", "formula": "Si2N2O", "defect": "an interstitial H", "symbol": "H_i", "charge": 0, "spin_S": "1/2", "method": "Every coupling is calculated by DFT, and not measured, in the plane-wave PAW program VASP 6.6.1 (a patched build), with the tensors as in Szász, Hornos, Marsman and Gali (Phys. Rev. B 88, 075202). Each is under its method's name: the screened hybrid HSE06; DD-PBE0, an unscreened hybrid with a share of 1/ε∞ = 0.311 of exact exchange (with ε∞ from r²SCAN in our DFT code); the meta-GGA r²SCAN; or the GGA PBEsol. With less exact exchange a trapped carrier tends to spread further. The cell has 160 sites, on r²SCAN's lattice from our DFT code, with the Γ point alone, a cutoff of 400 eV and the PAW files H, N, O and Si_GW. The starting structure and the spin came from an earlier search over sites, shapes and spins, in r²SCAN and HSE06 in our DFT code. HSE06 relaxed it at that spin, aiming at forces under 0.05 eV/Å. Each method was then made self-consistent at that one structure and spin, from HSE06's orbitals. The contact term includes VASP's perturbative term for the core's polarisation at N and O, which VASP finds with a GGA's potential in every method. It leaves out the frozen core's polarisation at Si. The calculation is scalar-relativistic, with no spin–orbit coupling, and so has no g shift and no orbital term. It has no vibrations either. Nuclear spins, moments and abundances are from EasySpin's table, after Stone (IAEA INDC(NDS)-0658 and 0650).", "lab_check": "For nuclei other than transition-metal guests' own, the method passed its check against 73 measured couplings of 45 centres: HSE06's median error in a coupling's size was 7%, with 65 within 30%. DD-PBE0's was 7%, r²SCAN's 10% and PBEsol's 19%. HSE06's median error in 16 measured quadrupole couplings' sizes was 8%, and 58 of 71 centres had the point group of their source's model. Signs weren't checked, and many of the measured values were read from abstracts or from others' tables. Another 8 measured centres have no finished calculation.", "known_error": "In tests in HSE06 on a few centres, the largest coupling of the atom with the most spin changed by up to 7% in a cell twice as large (5 centres, in SiC, AlN, Si₃N₄ and HfO₂), by up to 3% with a higher cutoff and finer grids (9 centres), and by under 1% when relaxed further (10). In the first two of those tests, weaker couplings changed by up to 11% and 6%. All of those were at the Γ point. For five more centres in smaller cells of InGaZnO₄, In₂O₃ and ZnO, three of them at a mean-value point, the higher cutoff and finer grids changed none by over 4%. In narrower gaps the spin reaches further, and the errors are larger: for Se⁺ in Si, in PBEsol, 512 sites on a mesh changed the nearest Si's coupling by about 20%, and a weaker one by over a factor of two. Each PAW file was tested on a few small radicals or free ions, against all-electron X2C in PySCF in the same functional, with the coupling's operator by our own code. Each isotope below has VASP's error in a for the worst test with s-like spin, and for the worst with pure p or d spin, whose a comes from polarisation alone, where there was such a test. Those errors are percentages of the all-electron HSE06 value, and a positive one lies on the side away from zero. With p or d spin, much of r²SCAN's and PBEsol's difference from HSE06 in a is this error in the core's treatment, so b and the atoms' spins compare the functionals more fairly. The field gradients weren't tested in that way. Quadrupole couplings of B, Zn, Ga, Ge and In may be somewhat off. Searching 61 defects again, with three times the random moves, found a lower state at 7 of their 183 stable charges (4%).", "definitions": "Couplings are for H = S·A·I, with the state's whole spin S, and include the sign of the isotope's magnetic moment. The isotropic part a is the contact term. The axial part b is half of the dipolar principal value of largest size, so an axial tensor has a + 2b along its axis and a − b across it. At g = 2, 28.0 MHz splits a line by 1 mT. Vzz is the electric field gradient's principal value of largest size, and η is |Vxx − Vyy|/|Vzz|. In the methods other than HSE06, b and Vzz are from the principal values whose axes lie nearest to HSE06's. An atom's spin is the net spin, in electrons, of all the space that is nearer to it than to any other atom, so a vacancy's is shared among its neighbours. The parts by angular momentum are those within its PAW sphere, which misses much of a diffuse orbital and can take in some of a neighbour's. Places are in Å from the defect's middle. They and the axes are in the Cartesian frame of the primitive cell below. A small v is a vacancy.", "notes": ["In the search this charge was never the lowest, at any Fermi level in the gap, so it would be seen only out of equilibrium, as after light or irradiation."], "structure_in_HSE06": {"in_words": "One H lies between the sites, with 2 O at 2.34 to 2.44 Å and 2 N at 2.55 Å.", "atoms_as_element_x_y_z_spin": ["H 0.00 0.00 0.00 0.86", "O 0.00 2.33 0.24 0.03"]}, "spin_on_all_atoms_by_element": {"HSE06": {"H": 0.86, "N": 0.09, "O": 0.06, "Si": 0.0}, "DD-PBE0": {"H": 0.86, "N": 0.09, "O": 0.06, "Si": 0.0}, "r²SCAN": {"H": 0.84, "N": 0.1, "O": 0.06, "Si": 0.0}, "PBEsol": {"H": 0.82, "N": 0.1, "O": 0.07, "Si": 0.01}}, "isotopes": {"¹H": {"I": "1/2", "γ/2π_MHz/T": 42.577, "natural_abundance_percent": 99.9885, "tests_on_radicals": {"with s-like spin": {"all_electron_a_in_HSE06_MHz": 1440, "VASP's_error_percent": {"HSE06": 0, "r²SCAN": 1, "PBEsol": 0}}}}, "¹⁷O": {"I": "5/2", "γ/2π_MHz/T": -5.774, "Q_barn": -0.0256, "natural_abundance_percent": 0.038, "tests_on_radicals": {"with s-like spin": {"all_electron_a_in_HSE06_MHz": -275, "VASP's_error_percent": {"HSE06": 3, "r²SCAN": 15, "PBEsol": 6}}, "with pure p spin": {"all_electron_a_in_HSE06_MHz": -58.8, "VASP's_error_percent": {"HSE06": 5, "r²SCAN": 69, "PBEsol": 19}}, "VASP's_error_in_b_in_HSE06_percent": 2}}, "¹⁴N": {"I": "1", "γ/2π_MHz/T": 3.078, "Q_barn": 0.02044, "natural_abundance_percent": 99.632, "tests_on_radicals": {"with s-like spin": {"all_electron_a_in_HSE06_MHz": 127, "VASP's_error_percent": {"HSE06": 2, "r²SCAN": 13, "PBEsol": 5}}, "with pure p spin": {"all_electron_a_in_HSE06_MHz": 26.2, "VASP's_error_percent": {"HSE06": 6, "r²SCAN": 67, "PBEsol": 22}}, "VASP's_error_in_b_in_HSE06_percent": 3}}, "²⁹Si": {"I": "1/2", "γ/2π_MHz/T": -8.465, "natural_abundance_percent": 4.6832, "tests_on_radicals": {"with s-like spin": {"all_electron_a_in_HSE06_MHz": -416, "VASP's_error_percent": {"HSE06": 1, "r²SCAN": -5, "PBEsol": 2}}, "with pure p spin": {"all_electron_a_in_HSE06_MHz": -145, "VASP's_error_percent": {"HSE06": 3, "r²SCAN": -15, "PBEsol": 8}}, "VASP's_error_in_b_in_HSE06_percent": -1}}}, "about_the_shells": "No symmetry was imposed on the runs. The approximate point group has those of the crystal's operations that keep the nearby atoms within 0.07 Å (0.2 Å in a flexible network, if its bonds match), and the main spins and their couplings within 15%, in HSE06 or on a mesh if one was run. Spins and tensors are averaged over it, since the supercell and its k-point often have less symmetry than the defect. Where they split like nuclei by more than that, the group found is too low. A shell is the nuclei of one element that lie about as far from the defect's middle and whose principal values match within about 5% of the largest, by symmetry or by chance. Its values are their mean, and its place, neighbours and axis are those of one of them. Only the defect's own atoms, those with the most spin and the most strongly coupled are given, and none that lies nearly as close to the defect's image in the next cell. The values are for one frozen structure, whose spin can be gathered on fewer atoms than ESR finds. A real centre that hops or tunnels between like distortions shows their average, and one on another of the host's sites may differ.", "approximate_point_group": "Cs", "shells": [{"nucleus": "¹H", "count": 1, "role": "the defect's own and the one with the most spin in HSE06", "place_Å": "0.00 0.00 0.00", "neighbours": "2 O at 2.34 to 2.44 Å and 2 N at 2.55 Å", "spin_on_each_atom": {"HSE06": 0.857, "DD-PBE0": 0.86, "r²SCAN": 0.837, "PBEsol": 0.823}, "spin_in_its_sphere_in_HSE06": {"s": 0.38}, "isotropic_a_MHz": {"HSE06": 1421, "DD-PBE0": 1423, "r²SCAN": 1412, "PBEsol": 1320}, "axial_b_MHz": {"HSE06": -1.1, "DD-PBE0": -1.1, "r²SCAN": -1.06, "PBEsol": -1.03}, "principal_values_in_HSE06_MHz": [1423, 1422, 1419]}, {"nucleus": "¹⁷O", "count": 1, "place_Å": "0.00 2.33 0.24", "from_the_nearest_atom_with_the_most_spin_Å": 2.34, "neighbours": "2 Si at 1.62 Å", "spin_on_each_atom": {"HSE06": 0.029, "DD-PBE0": 0.029, "r²SCAN": 0.033, "PBEsol": 0.034}, "spin_in_its_sphere_in_HSE06": {"s": 0.003, "p": 0.023}, "isotropic_a_MHz": {"HSE06": -22.4, "DD-PBE0": -22.7, "r²SCAN": -26.5, "PBEsol": -22.4}, "core's_part_of_a_in_HSE06_MHz": 3.75, "axial_b_MHz": {"HSE06": -5.3, "DD-PBE0": -5.28, "r²SCAN": -6.17, "PBEsol": -5.68}, "principal_values_in_HSE06_MHz": [-33.0, -17.1, -17.1], "axis_of_b_in_HSE06": "0.00 0.98 0.18", "quadrupole_coupling_eQVzz/h_MHz": {"HSE06": -5.42, "DD-PBE0": -5.46, "r²SCAN": -5.16, "PBEsol": -5.07}, "η_in_HSE06": 0.14}, {"nucleus": "¹⁷O", "count": 1, "place_Å": "0.00 -0.96 -2.25", "from_the_nearest_atom_with_the_most_spin_Å": 2.44, "neighbours": "2 Si at 1.62 Å", "spin_on_each_atom": {"HSE06": 0.02, "DD-PBE0": 0.02, "r²SCAN": 0.022, "PBEsol": 0.023}, "spin_in_its_sphere_in_HSE06": {"s": 0.002, "p": 0.015}, "isotropic_a_MHz": {"HSE06": -16.0, "DD-PBE0": -16.1, "r²SCAN": -18.8, "PBEsol": -15.8}, "core's_part_of_a_in_HSE06_MHz": 2.41, "axial_b_MHz": {"HSE06": -3.59, "DD-PBE0": -3.58, "r²SCAN": -4.07, "PBEsol": -3.75}, "principal_values_in_HSE06_MHz": [-23.1, -12.4, -12.3], "axis_of_b_in_HSE06": "0.00 0.33 0.94", "quadrupole_coupling_eQVzz/h_MHz": {"HSE06": -5.41, "DD-PBE0": -5.44, "r²SCAN": -5.16, "PBEsol": -5.07}, "η_in_HSE06": 0.04}, {"nucleus": "¹⁴N", "count": 2, "place_Å": "1.97 -1.43 0.75", "from_the_nearest_atom_with_the_most_spin_Å": 2.55, "neighbours": "3 Si at 1.72 to 1.73 Å", "spin_on_each_atom": {"HSE06": 0.03, "DD-PBE0": 0.03, "r²SCAN": 0.035, "PBEsol": 0.035}, "spin_in_its_sphere_in_HSE06": {"s": 0.002, "p": 0.021}, "isotropic_a_MHz": {"HSE06": 5.94, "DD-PBE0": 6.08, "r²SCAN": 7.32, "PBEsol": 5.73}, "core's_part_of_a_in_HSE06_MHz": -1.62, "axial_b_MHz": {"HSE06": 1.9, "DD-PBE0": 1.9, "r²SCAN": 2.25, "PBEsol": 2.04}, "principal_values_in_HSE06_MHz": [9.74, 4.05, 4.04], "axis_of_b_in_HSE06": "0.81 -0.50 0.31", "quadrupole_coupling_eQVzz/h_MHz": {"HSE06": -2.24, "DD-PBE0": -2.26, "r²SCAN": -2.12, "PBEsol": -2.05}, "η_in_HSE06": 0.05}, {"nucleus": "¹⁷O", "count": 1, "place_Å": "0.00 -0.96 2.64", "from_the_nearest_atom_with_the_most_spin_Å": 2.81, "neighbours": "2 Si at 1.62 to 1.63 Å", "spin_on_each_atom": {"HSE06": 0.005, "DD-PBE0": 0.005, "r²SCAN": 0.005, "PBEsol": 0.006}, "spin_in_its_sphere_in_HSE06": {"p": 0.003}, "isotropic_a_MHz": {"HSE06": -0.38, "DD-PBE0": -0.41, "r²SCAN": -0.7, "PBEsol": -0.25}, "core's_part_of_a_in_HSE06_MHz": 0.61, "axial_b_MHz": {"HSE06": -1.07, "DD-PBE0": -1.06, "r²SCAN": -1.16, "PBEsol": -1.04}, "principal_values_in_HSE06_MHz": [-2.51, 0.77, 0.6], "axis_of_b_in_HSE06": "0.00 -0.60 0.80", "quadrupole_coupling_eQVzz/h_MHz": {"HSE06": -5.41, "DD-PBE0": -5.44, "r²SCAN": -5.16, "PBEsol": -5.09}, "η_in_HSE06": 0.09}, {"nucleus": "²⁹Si", "count": 2, "place_Å": "2.87 -0.17 -0.02", "from_the_nearest_atom_with_the_most_spin_Å": 2.87, "neighbours": "1 O at 1.62 Å and 3 N at 1.72 to 1.73 Å", "spin_on_each_atom": {"HSE06": -0.001, "DD-PBE0": -0.001, "r²SCAN": -0.001, "PBEsol": 0.0}, "spin_in_its_sphere_in_HSE06": {"p": -0.001}, "isotropic_a_MHz": {"HSE06": -1.31, "DD-PBE0": -1.31, "r²SCAN": -1.55, "PBEsol": -1.1}, "axial_b_MHz": {"HSE06": -0.53, "DD-PBE0": -0.53, "r²SCAN": -0.56, "PBEsol": -0.55}, "principal_values_in_HSE06_MHz": [-2.37, -0.8, -0.76], "axis_of_b_in_HSE06": "1.00 -0.05 -0.06"}, {"nucleus": "¹⁴N", "count": 2, "place_Å": "-2.49 1.34 0.74", "from_the_nearest_atom_with_the_most_spin_Å": 2.92, "neighbours": "3 Si at 1.72 to 1.73 Å", "spin_on_each_atom": {"HSE06": 0.006, "DD-PBE0": 0.006, "r²SCAN": 0.006, "PBEsol": 0.007}, "spin_in_its_sphere_in_HSE06": {"p": 0.004}, "isotropic_a_MHz": {"HSE06": 0.37, "DD-PBE0": 0.38, "r²SCAN": 0.4, "PBEsol": 0.33}, "core's_part_of_a_in_HSE06_MHz": -0.31, "axial_b_MHz": {"HSE06": 0.49, "DD-PBE0": 0.49, "r²SCAN": 0.53, "PBEsol": 0.49}, "principal_values_in_HSE06_MHz": [1.36, -0.13, -0.12], "axis_of_b_in_HSE06": "0.89 -0.45 -0.12", "quadrupole_coupling_eQVzz/h_MHz": {"HSE06": -2.25, "DD-PBE0": -2.26, "r²SCAN": -2.15, "PBEsol": -2.1}, "η_in_HSE06": 0.06}, {"nucleus": "²⁹Si", "count": 2, "place_Å": "1.58 -2.92 -0.01", "from_the_nearest_atom_with_the_most_spin_Å": 3.32, "neighbours": "1 O at 1.62 Å and 3 N at 1.72 to 1.73 Å", "spin_on_each_atom": {"HSE06": 0.0, "DD-PBE0": 0.0, "r²SCAN": 0.0, "PBEsol": 0.001}, "isotropic_a_MHz": {"HSE06": 0.82, "DD-PBE0": 0.89, "r²SCAN": 1.21, "PBEsol": 0.82}, "axial_b_MHz": {"HSE06": -0.38, "DD-PBE0": -0.38, "r²SCAN": -0.39, "PBEsol": -0.38}, "principal_values_in_HSE06_MHz": [1.28, 1.14, 0.06], "axis_of_b_in_HSE06": "-0.56 0.83 0.00"}], "agreement_between_methods": {"about": "Each is against HSE06. The overlap is 1 − Σ|s − s′|/Σ(|s| + |s′|) over all atoms, and is 1 where their spins are the same. The counts and the mean are over the shells above that have a principal value of 5 MHz or more in HSE06, and the mean is of the changes' sizes, in the principal value whose axis lies nearest to that of HSE06's largest.", "DD-PBE0": {"overlap_of_the_atoms'_spins": 1.0, "shells_with_the_same_sign_of_a": "4 of 4", "same_strongest_shell": true, "mean_change_in_the_largest_principal_value_percent": 1}, "r²SCAN": {"overlap_of_the_atoms'_spins": 0.98, "shells_with_the_same_sign_of_a": "4 of 4", "same_strongest_shell": true, "mean_change_in_the_largest_principal_value_percent": 14}, "PBEsol": {"overlap_of_the_atoms'_spins": 0.97, "shells_with_the_same_sign_of_a": "4 of 4", "same_strongest_shell": true, "mean_change_in_the_largest_principal_value_percent": 3}}, "host_crystal": {"space_group": "Cmc2_1", "primitive_cell_Å": ["0.0000 0.0000 4.8559", "4.4423 2.7505 0.0000", "-4.4423 2.7505 0.0000"], "supercell_matrix": [[-2, 2, 1], [-2, -2, -1], [0, -2, 1]], "nearest_image_Å": 13.5}, "run_times": ["a rough start in PBEsol or PBEsol+U, an HSE06 relaxation, and the couplings in HSE06 and then in the three other methods, in VASP (161 atoms): 3,210 s on 16 vCPUs (Intel Xeon)."]}